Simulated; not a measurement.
{"formula": "Ca3Ga2Si2", "space_group": "C2/m", "property": "plasma frequency and Fermi velocity", "method": {"name": "r²SCAN", "program": "The DFT code and BoltzTraP2 26.3.1", "known_error": "In our tests on 28 metals, its plasma frequencies missed the measured ones by 13% in the median and were mostly too high, most of all in the magnets Fe and FeSn, at 1.7 and 2.6 times the measured."}, "notes": ["BoltzTraP2 interpolated the bands from 352 irreducible k-points. The sums over the Fermi surface are at 300 K, without spin–orbit coupling. The plasma frequency is Drude's, unscreened. All electrons are taken to have one mean free path λ, which isn't calculated. Correlations that make electrons heavier are left out."], "structure": {"cell": {"a": 10.944, "b": 4.333, "c": 7.723, "beta": 115.31}, "sites": [["Ca", "2a", 0, 0, 0], ["Ca", "4i", 0.1827, 0, 0.6315], ["Ga", "4i", 0.3093, 0, 0.069], ["Si", "4i", 0.4766, 0, 0.6438]], "relaxed_in": "r²SCAN", "starting_structure": "a calculated one from the Alexandria database"}, "values": {"plasma_frequency_eV": 3.0, "rms_fermi_velocity_1e5_m_per_s": 4.9, "resistivity_times_mean_free_path_1e-16_ohm_m2": 28.1, "lowest_plasma_frequency_eV": 2.07, "highest_plasma_frequency_eV": 4.03, "resistivity_times_mean_free_path_along_best_axis_1e-16_ohm_m2": 17.1, "resistivity_times_mean_free_path_along_worst_axis_1e-16_ohm_m2": 49.2}, "ground_state": {"method": "r²SCAN", "program": "dft", "energy_above_hull_meV_per_atom": 60, "magnetic_order": "none"}, "notes_on_the_results": {"notes": ["The plasma frequency is 4.03 eV along b, 2.55 at 2° from the normal to the ab plane and 2.07 at 2° from a, with a root mean square of 3.00. On their own k-mesh, these sums have 0.34 states per eV and atom at the Fermi level.", "The resistivity times λ is 17.1 × 10⁻¹⁶ Ω m² along b, 35.4 at 11° from c and 49.2 at 11° from the normal to the bc plane, with a harmonic mean of 28.1.", "The remaining notes are on the crystal's structure and ground state.", "The crystal lies 60 meV per atom above another structure of this formula, one built by analogy in space group Immm."]}, "run_times": {"this_property": ["r²SCAN single point with band energies, 3 runs (7 atoms, 288 k-points): from 7 s (bands at 352 k-points) to 17 s (bands at 128 k-points) on 16 vCPUs, summing to 32 s.", "BoltzTraP2, band interpolation and Boltzmann transport, 2 runs (7 atoms, 4 bands): 4 s (128 irreducible k-points) and 4 s (352 irreducible k-points) on 4 vCPUs (AMD EPYC).", "Together these used 9.1 vCPU-minutes."]}}